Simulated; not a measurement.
{"fragment": "RhCl(CO)2", "formula": "RhC2O2Cl", "covered_by": "NH*, 6 in the cell, or 6.0 a nm²", "face": "Rh(111)", "about": "Part of a network of reactions for the thermal atomic layer deposition of Rh on itself. The slab was cut from the crystal at rev-vdW-DF2's lattice (a = 3.811 Å), and is 6.6 Å thick, with its lowest 50% of atoms held. In rev-vdW-DF2's tests of this slab with Cl, CO and an adatom, a finer k-mesh than the energies' moved an energy of adsorption by up to 0.01 eV (0.6%), a wider cell (where the site was the same) by 0.04 eV (2.1%), and more held layers by 0.06 eV (3.0%), where the percentages are of those energies' mean size. The clean slab has no moment in rev-vdW-DF2, but r²SCAN+rVV10 has a magnetic state that is 3 meV an atom lower, which isn't used.", "method": "Plane-wave PAW DFT in our DFT code. rev-vdW-DF2 made the structures and vibrations, from starts that learned potentials proposed, and r²SCAN+rVV10, optB88-vdW and RPBE are single points on those structures. optB88-vdW is close kin to rev-vdW-DF2, so their agreement shows little. RPBE has no dispersion, so it binds large fragments too weakly, to the slab and to each other. A star marks what is adsorbed. Energies are electronic, with no zero-point energy unless they say so. PET-MAD ran with D3 dispersion. The slab is Rh64, with its lowest 32 atoms held, in a cell of 1.01 nm² by 25 Å, with a dipole correction. Its k-mesh is 2×2 shifted for structures and 3×3 shifted for energies, which are extrapolated from a Gaussian smearing of 0.2 eV. Each energy had a search for lower electronic states. rev-vdW-DF2's also tested for a magnet, and the other methods have spin only where it found one. In a bond or a structure the slab's atoms are marked (s) and the layer's (l), and z is from the slab's highest atom under the layer alone. Atoms count as bonded within 1.22 times the sum of their covalent radii plus 0.1 Å, and hollows of different stacking aren't told apart. Wavenumbers are with the slab held still, so by the reduced mass the stretch of a bond to one of its atoms is too low, by up to about half where that atom is much the lighter. The layer is held still too, so the stretch of a heavy atom's bond to one of its light atoms can be several times too low. The layer's copies are spectators, and whatever the equation names is added to them. Every structure has that same count, which stay whole on the slab but are arranged anew, and its energy is taken against the layer alone, as its own search arranged it, which needn't be the lowest way. What is added can squeeze the spectators into the rest of a small cell, which can cost more than on a wide face at this coverage. Only a metal atom that is added, bare or in a complex, may bond to spectators, and not if one of its ligands is their like. Any other bond to one counts as another species, and so as another step. Whether such a layer would form, or last at a process's temperature, isn't tested here.", "the_layer_alone_in_rev-vdW-DF2": {"copies_by_their_bonds": {"N to 3 Rh": 6}}, "known_errors": ["Against 9 binding energies of H, O and small molecules on Ru, Rh and Ir, derived from measurements, the mean absolute error was 0.33 eV (29% of the mean size) in rev-vdW-DF2, 0.49 (43%) in r²SCAN+rVV10, 0.33 (29%) in optB88-vdW and 0.29 (25%) in RPBE. In rev-vdW-DF2, all of them were too strong. RPBE's error is mostly that of NH₃ and two alkanes, which it binds too weakly or not at all. In rev-vdW-DF2, 7 differences between them of over 0.2 eV (0.61 on average) were 25% off, and 100% had the right sign. So rev-vdW-DF2 missed our pass mark (0.2 eV and 25%, with differences under 50% off and 85% right in sign). Trends between faces are barely tested. No measured case had a halogen, a precursor or a large ligand, or was on Mo or a compound.", "In all 26 whole reactions that were checked against tabulated enthalpies (of metal halides, carbonyls and RuO₄), all four methods put the way from the gaseous precursor to the film too far uphill, by a mean 1.6 to 1.9 eV a molecule (47% to 57% of the mean size). Their spread doesn't show this error, and how it's shared among the steps is unknown.", "That check is of clean faces. Among spectators only two values were checked, water's binding among O on Ru and CO's barrier to burning among O on Rh (with 0.44 of a layer, against the measured 0.5), and the mean absolute error was 0.18 eV (20% of the mean size) in rev-vdW-DF2, 0.33 (37%) in r²SCAN+rVV10, 0.18 (21%) in optB88-vdW and 0.27 (30%) in RPBE. These are too few for a pass.", "A lower arrangement may exist. A fragment that is no step's reactant has seldom had such a start.", "Of 161 random states and tops on covered faces, a search twice as long from another seed found one lower by over 0.1 eV for 29 (18%), by 1.12 eV at most, and only a higher one for 25. It found one for 1 of the 2 that had none.", "In 14 random cases with no spin in the narrower cells, VASP's r²SCAN+rVV10 gave the saddles' heights over their two ends within 0.008 eV of this program's on average (1.0% of their mean size), and 0.04 eV at worst."], "search": "The learned potential PET-MAD relaxed 56 starts, and then 32 changes to the lowest. The starts brought the free molecule down onto the layer or into a hole in it, or took its poses from the clean face, so a lower form may lie behind a barrier. Another learned potential relaxed the lowest again. DFT relaxed 6 of the proposed structures.", "reaction": "RhCl(CO)2(g) → RhCl(CO)2*", "its_energy_eV": {"covered": {"rev-vdW-DF2": -3.15, "r²SCAN+rVV10": -3.6, "optB88-vdW": -3.15, "RPBE": -1.48, "range": "2.12 eV, 75% of their mean size (0.45 eV without RPBE)", "signs": "agree"}, "clean": {"rev-vdW-DF2": -3.58, "r²SCAN+rVV10": -4.14, "optB88-vdW": -3.53, "RPBE": -1.92}}, "rise_from_the_clean_face_eV": {"rev-vdW-DF2": 0.43, "r²SCAN+rVV10": 0.54, "optB88-vdW": 0.38, "RPBE": 0.44, "range": "0.16 eV, 36% of their mean size (0.16 eV without RPBE)", "signs": "agree"}, "entrance": "PET-MAD pressed the molecule through the layer onto the slab and lifted it off in several ways, and DFT relaxed only the highest point of the lowest one or two, with the height of its centre held and springs that keep its bonds from stretching far, which can raise it. A point whose layer then moved by over 0.8 Å is passed over, so the easiest way in may be lower. It lay 3.8 Å from the slab, and at -0.46 eV against the free molecule in rev-vdW-DF2. So no clear barrier over the gas was seen, but the potential may hide one further in.", "in_rev-vdW-DF2": {"bonded": "Rh to 3 Rh; C to 1 Rh (×2)", "bonded_on_the_clean_face": "Rh to 3 Rh; C to 1 Rh (×2); Cl to 2 Rh", "bonds_to_the_slab_Å": {"Rh1–Rh(s)": [2.52, 2.74, 2.8], "C2–Rh(s)": [1.98], "C4–Rh(s)": [1.97]}, "own_bonds_Å": {"Rh1–C2": 1.97, "C2–O3": 1.19, "Rh1–C4": 1.99, "C4–O5": 1.19, "Rh1–Cl6": 2.31}, "bader_charge_e": -0.68, "bader_charges_e": {"Rh1": 0.41, "C2": 0.81, "O3": -1.1, "C4": 0.83, "O5": -1.1, "Cl6": -0.54}, "work_function_eV": {"the_layer_alone": 3.56, "with_it": 5.12}, "wavenumbers_cm-1": "51 60 70 78 87 103 156 227 233 308 385 393 411 432 458 518 1757 1779", "to_the_nearest_spectators_Å": ["O5–H(l) 2.51", "Cl6–H(l) 2.59", "Cl6–H(l) 2.64"], "structure_Å": "Rh1 0.00 0.00 2.02; C2 -0.39 -1.93 1.95; O3 -0.56 -2.71 2.84; C4 -1.88 0.63 1.94; O5 -2.63 0.80 2.85; Cl6 1.26 1.25 3.50; Rh(s) 0.89 0.53 -0.28; Rh(s) -0.41 -1.79 -0.02; Rh(s) -1.81 0.62 -0.02; H(l) -4.47 -0.75 2.15; H(l) 0.77 3.41 2.15; H(l) 3.44 1.94 2.18"}, "run_times": ["a search for a fragment's layers with the learned potential PET-MAD (104 atoms): 1,187 s on 16 vCPUs (AMD EPYC).", "anneals by molecular dynamics, and relaxations with a learned potential, and not DFT (76 atoms): 93 s on one shared H100.", "relaxations with a learned potential, and not DFT, 2 runs (76 to 82 atoms): 1 s each on one shared H100.", "rev-vdW-DF2 relaxation of a slab in our DFT code, 11 runs (76 to 82 atoms): 37 to 647 s each on 16 vCPUs (AMD EPYC, Intel Xeon).", "rev-vdW-DF2 single point on a slab in our DFT code, with a search for lower electronic states, 8 runs (76 to 82 atoms): 21 to 1,099 s each on 16 vCPUs (AMD EPYC, Intel Xeon).", "a search for a fragment's poses with the learned potential PET-MAD (70 atoms): 605 s on 16 vCPUs (AMD EPYC).", "a search for a fragment's poses among spectators with the learned potential PET-MAD (82 atoms): 880 s on 16 vCPUs (AMD EPYC).", "r²SCAN+rVV10 single point on a slab in our DFT code, with a search for lower electronic states, 4 runs (76 to 82 atoms): 142 to 487 s each on 16 vCPUs (AMD EPYC, Intel Xeon).", "optB88-vdW single point on a slab in our DFT code, with a search for lower electronic states, 4 runs (76 to 82 atoms): 52 to 463 s each on 16 vCPUs (AMD EPYC, Intel Xeon).", "RPBE single point on a slab in our DFT code, with a search for lower electronic states, 4 runs (76 to 82 atoms): 46 to 830 s each on 16 vCPUs (AMD EPYC, Intel Xeon).", "rev-vdW-DF2 force constants of an adsorbate by finite differences in our DFT code (82 atoms): 1,127 s on 16 vCPUs (Intel Xeon).", "rev-vdW-DF2 relaxation with a molecule's height held in our DFT code, with the learned potential PET-MAD choosing the steps, 2 runs (82 atoms): 865 to 1,160 s each on 16 vCPUs (AMD EPYC, Intel Xeon)."]}